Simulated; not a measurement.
{"formula": "Sr2BN2I", "space_group": "P2_1/m", "property": "phonon spectrum", "method": {"name": "harmonic phonons by finite displacements in r²SCAN", "program": "The DFT code for the forces and phonopy 4.13 for the interpolation, with our own scripts for the force constants and sums", "known_error": "In our tests of r²SCAN on insulators without moments, the highest optical frequency at Γ, without any longitudinal shift, was typically 1.3% from the measured one (91 crystals) and the entropy at 298 K 1.2% (62), with nine in ten within about 6 and 4%, but one soft polar mode was 30% too low."}, "notes": ["The force constants are from frozen waves at 8 distinct wavevectors, on a superlattice that is at least 8 Å across.", "The LO–TO splitting is from Born charges and ε∞ found by perturbation theory with r²SCAN.", "The optical frequencies at Γ are without the shift of the longitudinal modes.", "On a superlattice under 10 Å across the displacements may be off by 5% or more, since it has few of the long waves on which they rest.", "The sums over the modes are given whether or not the crystal survives to each temperature, and leave out anharmonicity and thermal expansion.", "An instability between the calculated wavevectors could be missed, as could a weak one to a uniform strain.", "The Debye temperature is that of a Debye spectrum with the same mean frequency, and can lie far from the usual one, which rests on the sound waves.", "The dispersion's lines are in the reciprocal axes of the conventional cell, and run from Γ up to the wave that doubles the primitive cell. A point with * is interpolated, which is least sure for the lowest branches, and can make a real mode imaginary. At ζ = 0 the longitudinal modes have their shift for that direction. On a superlattice under 10 Å across, a low mode with * can be off by half or more, as one was in our test of HfVGe.", "Wavevectors q are in the reciprocal axes of the conventional cell.", "The values leave out spin–orbit coupling.", "The remaining notes are on the crystal's structure and ground state.", "The gap in r²SCAN is typically 20 to 30% too narrow, by our tests."], "structure": {"cell": {"a": 10.323, "b": 4.225, "c": 13.294, "beta": 91.24}, "sites": [["Sr", "2e", 0.0756, 0.25, 0.4038], ["Sr", "2e", 0.1944, 0.25, 0.8842], ["Sr", "2e", 0.6044, 0.25, 0.3259], ["Sr", "2e", 0.6483, 0.25, 0.8699], ["B", "2e", 0.1613, 0.25, 0.6474], ["B", "2e", 0.5836, 0.25, 0.1043], ["N", "2e", 0.053, 0.25, 0.5904], ["N", "2e", 0.2694, 0.25, 0.7056], ["N", "2e", 0.4776, 0.25, 0.1606], ["N", "2e", 0.6955, 0.25, 0.0549], ["I", "2e", 0.0792, 0.25, 0.1419], ["I", "2e", 0.6529, 0.25, 0.5966]], "relaxed_in": "r²SCAN", "starting_structure": "a measured one from the Crystallography Open Database"}, "values": {"has_imaginary_modes": false, "highest_frequency_cm-1": 1773, "optical_frequencies_at_gamma_cm-1": [34, 36, 40, 42, 49, 50, 52, 54, 60, 60, 61, 62, 64, 67, 67, 75, 80, 82, 86, 89, 89, 89, 92, 92, 96, 109, 110, 124, 132, 146, 150, 170, 177, 203, 221, 238, 241, 277, 278, 279, 281, 283, 294, 298, 307, 308, 309, 311, 315, 337, 345, 357, 374, 599, 599, 600, 601, 608, 610, 621, 627, 1050, 1053, 1062, 1063, 1711, 1722, 1745, 1751], "highest_longitudinal_frequency_at_gamma_cm-1": 1773, "frequencies_at_zone_boundary_cm-1": {"q = (0, 0, 1/2)": [18, 23, 24, 24, 42, 43, 45, 45, 49, 51, 51, 56, 58, 62, 63, 65, 67, 67, 80, 81, 82, 84, 89, 90, 91, 92, 94, 97, 99, 110, 133, 138, 148, 153, 159, 176, 202, 223, 241, 252, 277, 279, 279, 281, 283, 294, 307, 308, 309, 311, 315, 335, 345, 353, 354, 376, 599, 599, 600, 604, 608, 610, 625, 628, 1050, 1053, 1062, 1063, 1710, 1733, 1745, 1758], "q = (1/2, 0, 0)": [28, 30, 31, 31, 39, 48, 48, 48, 50, 51, 53, 55, 57, 61, 63, 64, 68, 73, 75, 77, 81, 85, 86, 87, 89, 90, 98, 100, 102, 110, 123, 134, 145, 154, 157, 177, 204, 231, 252, 255, 277, 277, 279, 281, 284, 292, 307, 308, 309, 315, 316, 329, 331, 347, 354, 366, 598, 599, 600, 602, 608, 610, 623, 628, 1050, 1053, 1062, 1063, 1712, 1740, 1753, 1771], "q = (1/2, 0, 1/2)": [29, 32, 37, 37, 38, 38, 41, 42, 48, 56, 58, 59, 60, 61, 63, 66, 69, 70, 73, 79, 81, 81, 87, 87, 89, 90, 94, 98, 109, 110, 121, 137, 146, 153, 158, 178, 202, 232, 243, 248, 277, 279, 279, 281, 284, 298, 307, 308, 308, 315, 323, 333, 336, 340, 352, 366, 598, 599, 600, 603, 608, 610, 622, 628, 1050, 1053, 1063, 1063, 1711, 1730, 1764, 1765], "q = (0, 1/2, 0)": [51, 51, 55, 55, 61, 61, 68, 68, 70, 70, 72, 72, 77, 77, 84, 84, 89, 89, 91, 91, 94, 94, 99, 99, 103, 103, 109, 109, 128, 128, 144, 144, 175, 175, 187, 187, 204, 204, 220, 220, 261, 261, 280, 280, 287, 287, 307, 307, 327, 327, 332, 332, 364, 364, 370, 370, 597, 597, 609, 609, 616, 616, 622, 622, 1050, 1050, 1060, 1060, 1700, 1700, 1705, 1705], "q = (1/2, 1/2, 0)": [51, 51, 55, 55, 64, 64, 68, 68, 70, 70, 71, 71, 79, 79, 84, 84, 88, 88, 89, 89, 95, 95, 99, 99, 102, 102, 108, 108, 139, 139, 150, 150, 172, 172, 178, 178, 204, 204, 221, 221, 262, 262, 278, 278, 289, 289, 307, 307, 326, 326, 334, 334, 365, 365, 368, 368, 597, 597, 609, 609, 616, 616, 622, 622, 1050, 1050, 1060, 1060, 1700, 1700, 1705, 1705], "q = (1/2, 1/2, 1/2)": [51, 51, 55, 55, 65, 65, 68, 68, 69, 69, 72, 72, 78, 78, 84, 84, 88, 88, 90, 90, 96, 96, 100, 100, 103, 103, 106, 106, 140, 140, 150, 150, 171, 171, 177, 177, 204, 204, 221, 221, 261, 261, 280, 280, 286, 286, 307, 307, 329, 329, 332, 332, 363, 363, 368, 368, 597, 597, 609, 609, 616, 616, 622, 622, 1050, 1050, 1060, 1060, 1700, 1700, 1705, 1705], "q = (0, 1/2, 1/2)": [52, 52, 55, 55, 64, 64, 67, 67, 70, 70, 72, 72, 79, 79, 83, 83, 87, 87, 94, 94, 96, 96, 99, 99, 102, 102, 105, 105, 128, 128, 144, 144, 178, 178, 183, 183, 204, 204, 220, 220, 262, 262, 278, 278, 290, 290, 308, 308, 326, 326, 332, 332, 366, 366, 368, 368, 597, 597, 609, 609, 616, 616, 622, 622, 1050, 1050, 1060, 1060, 1700, 1700, 1705, 1705]}, "dispersion_cm-1": {"(ζ, 0, 0)": {"ζ = 0": [0, 0, 0, 34, 36, 40, 42, 49, 50, 52, 54, 60, 60, 61, 63, 65, 67, 67, 76, 80, 82, 87, 89, 89, 89, 92, 95, 101, 109, 109, 124, 132, 146, 150, 171, 177, 203, 226, 241, 262, 277, 278, 279, 281, 283, 298, 301, 307, 308, 309, 315, 329, 337, 346, 357, 375, 599, 599, 600, 602, 608, 610, 624, 627, 1050, 1053, 1062, 1063, 1711, 1732, 1751, 1772], "ζ = 1/4*": [16, 16, 30, 35, 39, 42, 43, 47, 49, 51, 54, 56, 59, 62, 63, 65, 70, 70, 74, 78, 82, 83, 87, 89, 89, 93, 97, 99, 105, 110, 123, 133, 145, 151, 165, 177, 203, 228, 245, 259, 277, 278, 279, 281, 283, 294, 307, 308, 309, 309, 315, 330, 335, 346, 355, 371, 599, 599, 600, 602, 608, 610, 623, 628, 1050, 1053, 1062, 1063, 1711, 1736, 1752, 1772], "ζ = 1/2": [28, 30, 31, 31, 39, 48, 48, 48, 50, 51, 53, 55, 57, 61, 63, 64, 68, 73, 75, 77, 81, 85, 86, 87, 89, 90, 98, 100, 102, 110, 123, 134, 145, 154, 157, 177, 204, 231, 252, 255, 277, 277, 279, 281, 284, 292, 307, 308, 309, 315, 316, 329, 331, 347, 354, 366, 598, 599, 600, 602, 608, 610, 623, 628, 1050, 1053, 1062, 1063, 1712, 1740, 1753, 1771]}, "(0, ζ, 0)": {"ζ = 0": [0, 0, 0, 34, 36, 40, 42, 49, 50, 52, 55, 60, 61, 62, 65, 67, 67, 68, 75, 80, 82, 86, 89, 89, 89, 92, 92, 96, 109, 109, 124, 132, 146, 150, 170, 177, 203, 221, 238, 241, 278, 279, 280, 281, 294, 298, 306, 308, 309, 311, 315, 337, 345, 357, 358, 374, 599, 599, 601, 602, 610, 615, 621, 627, 1050, 1053, 1062, 1063, 1711, 1722, 1745, 1751], "ζ = 1/4*": [37, 41, 47, 49, 55, 55, 59, 59, 62, 63, 64, 65, 67, 72, 74, 76, 80, 82, 83, 85, 89, 89, 91, 101, 101, 106, 111, 115, 125, 130, 139, 140, 152, 157, 162, 173, 200, 211, 227, 228, 261, 273, 283, 288, 290, 292, 309, 313, 325, 330, 336, 340, 348, 353, 354, 361, 597, 598, 604, 607, 613, 617, 621, 625, 1050, 1051, 1060, 1062, 1702, 1710, 1724, 1728], "ζ = 1/2": [51, 51, 55, 55, 61, 61, 68, 68, 70, 70, 72, 72, 77, 77, 84, 84, 89, 89, 91, 91, 94, 94, 99, 99, 103, 103, 109, 109, 128, 128, 144, 144, 175, 175, 187, 187, 204, 204, 220, 220, 261, 261, 280, 280, 287, 287, 307, 307, 327, 327, 332, 332, 364, 364, 370, 370, 597, 597, 609, 609, 616, 616, 622, 622, 1050, 1050, 1060, 1060, 1700, 1700, 1705, 1705]}, "(0, 0, ζ)": {"ζ = 0": [0, 0, 0, 34, 36, 40, 42, 49, 50, 53, 54, 60, 60, 61, 65, 67, 67, 67, 76, 80, 82, 88, 89, 89, 89, 92, 93, 96, 109, 109, 124, 132, 146, 150, 170, 177, 203, 223, 241, 252, 277, 278, 279, 281, 283, 298, 304, 307, 308, 309, 315, 337, 344, 353, 357, 376, 599, 599, 600, 604, 608, 610, 625, 627, 1050, 1053, 1062, 1063, 1711, 1729, 1751, 1755], "ζ = 1/4*": [10, 12, 23, 29, 32, 43, 44, 49, 50, 53, 55, 57, 59, 62, 63, 65, 67, 68, 78, 80, 82, 86, 89, 89, 90, 92, 93, 96, 104, 109, 131, 133, 146, 151, 166, 177, 202, 223, 241, 252, 277, 279, 279, 281, 283, 296, 307, 308, 308, 309, 315, 336, 345, 353, 356, 376, 599, 599, 600, 604, 608, 610, 625, 627, 1050, 1053, 1062, 1063, 1711, 1731, 1748, 1757], "ζ = 1/2": [18, 23, 24, 24, 42, 43, 45, 45, 49, 51, 51, 56, 58, 62, 63, 65, 67, 67, 80, 81, 82, 84, 89, 90, 91, 92, 94, 97, 99, 110, 133, 138, 148, 153, 159, 176, 202, 223, 241, 252, 277, 279, 279, 281, 283, 294, 307, 308, 309, 311, 315, 335, 345, 353, 354, 376, 599, 599, 600, 604, 608, 610, 625, 628, 1050, 1053, 1062, 1063, 1710, 1733, 1745, 1758]}}, "density_of_states": {"bin_width_cm-1": 100, "percent_of_modes": [35, 16, 13, 14, 0, 3, 8, 0, 0, 0, 6, 0, 0, 0, 0, 0, 1, 5]}, "mean_frequency_cm-1": 349, "mean_frequency_by_element_cm-1": {"Sr": 122, "B": 763, "N": 511, "I": 64}, "debye_temperature_of_the_mean_frequency_K": 669, "widest_gap_cm-1": 635, "branch_groups": [{"branches": 36, "range_cm-1": [0, 187], "kinetic_energy_percent": {"Sr": 60, "I": 33}}, {"branches": 20, "range_cm-1": [199, 377], "kinetic_energy_percent": {"N": 71, "B": 17, "Sr": 13}}, {"branches": 8, "range_cm-1": [596, 628], "kinetic_energy_percent": {"B": 65, "N": 35}}, {"branches": 4, "range_cm-1": [1049, 1063], "kinetic_energy_percent": {"N": 100}}, {"branches": 4, "range_cm-1": [1698, 1773], "kinetic_energy_percent": {"B": 72, "N": 28}}], "zero_point_energy_meV_per_atom": 64.9, "vibrational_free_energy_meV_per_atom": {"50 K": 64, "100 K": 60, "200 K": 41, "298 K": 15, "600 K": -105, "1000 K": -317}, "vibrational_entropy_J_per_K_mol_atoms": {"50 K": 4.9, "100 K": 12.0, "200 K": 22.5, "298 K": 29.9, "600 K": 44.8, "1000 K": 56.7}, "isochoric_heat_capacity_J_per_K_mol_atoms": {"50 K": 7.7, "100 K": 12.7, "200 K": 17.5, "298 K": 19.8, "600 K": 22.6, "1000 K": 23.9}, "isochoric_specific_heat_at_298_K_J_per_g_K": 0.348, "mean_on_site_force_constant_N_per_m": {"Sr": 101, "B": 572, "N": 348, "I": 33}, "rms_displacement_along_one_axis_at_298_K_Å": {"Sr": 0.115, "B": 0.109, "N": 0.12, "I": 0.135}, "rms_displacement_along_one_axis_at_0_K_Å": {"Sr": 0.045, "B": 0.062, "N": 0.065, "I": 0.047}, "rms_displacement_by_axis_at_298_K_Å": {"Sr": {"a": 0.121, "b": 0.104, "c": 0.118}, "B": {"a": 0.115, "b": 0.103, "c": 0.11}, "N": {"a": 0.12, "b": 0.117, "c": 0.123}, "I": {"a": 0.127, "b": 0.132, "c": 0.144}}}, "ground_state": {"method": "r²SCAN", "program": "dft", "energy_above_hull_meV_per_atom": 0, "magnetic_order": "none"}, "notes_on_the_results": {"notes": ["The zone's boundary is listed only where a wave doubles the cell. The softest mode there has 52% of its kinetic energy on Sr and 37% on I, and moves the atoms mostly along b."]}, "run_times": {"this_property": ["r²SCAN single point (24 atoms, 32 k-points): 29 s on 4 vCPUs (AMD EPYC).", "r²SCAN single point, 192 runs: from 11 s (24 atoms, 32 k-points) to 36 s (48 atoms, 16 k-points) on 16 vCPUs (AMD EPYC), summing to 78 min.", "r²SCAN DFPT permittivity and Born charges with their ground state (24 atoms, 20 k-points, further k-points of its own for the field's response): 2.0 min on 4 vCPUs (AMD EPYC 9R45).", "phonopy, phonon spectrum and thermal properties from given force constants (24 atoms): 5 s on 4 vCPUs (AMD EPYC).", "phonopy, phonon density of states from given force constants (24 atoms): 2 s on 4 vCPUs (AMD EPYC).", "phonopy, phonon dispersion from given force constants (24 atoms): 2 s on 4 vCPUs (AMD EPYC).", "Together these used 21 vCPU-hours."]}}